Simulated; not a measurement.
{"formula": "LaAgAl2", "space_group": "Cmcm", "property": "Bader charges", "method": {"name": "r²SCAN, with Bader's analysis of the density", "program": "our DFT code", "known_error": "In our tests on over 100 crystals, our DFT code's and VASP's mean charges of an element differed by 0.01 e in the median, and by about 0.3 e at most, in perchlorates, where our DFT code's match a calculation with all the electrons."}, "notes": ["Sites are numbered by element in the order of the structure's list, and are given only where an element's atoms differ by 0.05 e or more.", "A Bader charge is not an oxidation state: in a salt it's usually smaller, and in an alloy it also counts how the atoms share the space.", "Our own script averages the atoms' charges, and gives any maximum of the density on a bond between two like atoms of a non-metal or metalloid to those atoms.", "Electrons between the atoms, as in an electride, count as an atom's unless the density has a maximum there."], "values": {"mean_charges_e": {"La": 1.47, "Ag": -2.11, "Al": 0.32}, "charges_of_unlike_sites_e": {"Al1": -0.31, "Al2": 0.95}, "mean_basin_volumes_Å3": {"La": 24.2, "Ag": 30.2, "Al": 18.6}}, "structure": {"cell": {"a": 4.46, "b": 18.472, "c": 4.453}, "sites": [["La", "4c", 0, 0.1057, 0.25], ["Ag", "4c", 0, 0.3257, 0.25], ["Al", "4c", 0, 0.4648, 0.25], ["Al", "4c", 0, 0.7505, 0.25]], "relaxed_in": "r²SCAN", "starting_structure": "a calculated one from the Alexandria database"}, "ground_state": {"method": "r²SCAN", "program": "our DFT code", "energy_above_hull_meV_per_atom": 38, "magnetic_order": "none"}, "notes_on_the_results": {"notes": ["The remaining notes are on the crystal's structure and ground state.", "Another structure of this formula, one built by analogy with a form of PrAgAl₂, in space group R-3m, lies 21 meV per atom below the crystal."]}, "run_times": {"this_property": ["Our DFT code, r²SCAN single point with Bader charges (8 atoms, 512 k-points): 37 s on 4 vCPUs (Intel Xeon)."]}}